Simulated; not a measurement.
{"material": "amorphous Y₁O₀.₉₁N₀.₃₉ on Ga₂AsP", "family": "amorphous insulators on silicon, germanium and other cubic channels", "design": {"channel": "Ga2AsP", "host": "Y", "guest": null, "share": 0.2, "nitrogen": 0.3}, "what": "one periodic stack of amorphous Y₁O₀.₉₁N₀.₃₉ and Ga₂AsP(001), with two interfaces", "formula": "Ga48Y54As20N24O57P20", "method": "A stack is periodic, with two abrupt interfaces on Ga₂AsP(001), and has no native oxide, interlayer, hydrogen or fixed charge. Both of the channel's faces end in Ga. The insulator has just enough extra anions to take the electrons of the faces' cut bonds. The channel is an unstrained, ordered cell of eight atoms, and not a random alloy. The insulator was melted and quenched between the faces by the learned potential PET-MAD, with every mass set to 25 u, under restraints that keep the channel whole, its back bonds free of anions, the anions apart and the film unpolarised. Then r²SCAN relaxed it for up to about eight steps at one k-point, with the channel's inner planes held, and lined up the two sides by the potentials at their atoms. The insulator's edges are medians over 6 cells of the glass alone, which PET-MAD quenched and r²SCAN relaxed. They are from PBE0 with 1/ε∞ of exact exchange, in one snapshot of PET-MAD's zero-point and 300 K vibrations. The channel's edges are HSE06's at r²SCAN's lattice, with the valence edge raised as spin–orbit coupling raises r²SCAN's. The code is our DFT code, but for the channel's lattice and spin–orbit shift and the glass's ε∞, which are VASP's.", "check_against_measurements": {"summary": "This method failed its check, against internal photoemission from one group on 12 channels and photoemission from seven groups on silicon. Between channels, a change in the insulator's conduction edge over the channel's valence edge was 0.68 eV off (root mean square), where 0.5 was allowed and predicting no change gives 0.70. A change of insulator was 0.69 eV off for electrons, against 0.64, and 0.87 for holes, against 0.92. Without silica, both were about twice as far off as predicting no change. Against internal photoemission, the conduction edges of insulators other than silica lay 0.5 eV too low on silicon, on average, and 0.5 eV too high on germanium. Barriers for holes were 0.7 eV too high on average, and Al₂O₃'s and HfO₂'s on silicon 0.9 to 2.3 eV too high. Nine of the alloy channels weren't compared, SiGe among them. The channel's gap, which the barrier for electrons subtracts, is unchecked, as are the density, the permittivity and the bonds.", "properties": {}}, "caveats": ["The potential feels no long-range field, and it sets where the ions near the interface end up, and so the interface's dipole. Melting eight pairs again in r²SCAN moved their mean barriers by up to 0.7 eV, and the standard errors leave that out.", "A stack has a gap if r²SCAN gives it over 0.3 eV at its one k-point. The others are averaged in, and the mean is unsound if they are the majority.", "By our own rule, a cell is partly crystallised if its cations' strongest Bragg peak is over half a perfect crystal's. Glassy ones have 0.15 to 0.4 of it, and some lie between.", "The hybrid's gaps of these glasses can miss those of real films by about 2 eV either way. Silica's is 9.9 eV against a measured 8.9 (Afanas'ev and Stesmans, 2000)."], "this_stack": {"electron_barrier_ev": 0.737, "hole_barrier_ev": 0.889, "r2scan_gap_at_one_k_point_ev": 1.808}, "mean_of_all_stacks": {"electron_barrier_ev": 0.742, "hole_barrier_ev": 0.884, "percent_with_a_gap": 100.0}, "partly_crystallised": false, "strongest_bragg_peak_of_the_cations": 0.496, "mean_atom_of_the_channel_faces": {"bonds_to_insulator_anions": 1.75, "bonds_to_insulator_cations": 0.062, "bonds_along_the_face": 0.0, "share_with_under_four_bonds": 0.312}, "largest_force_left_ev_angstrom": 0.068, "quench_ps": 13.8, "structure_from_learned_potential": {"lattice_angstrom": [[11.115, 0.0, 0.0], [0.0, 11.115, 0.0], [0.0, 0.0, 33.487]], "sites_fractional": [["Ga", 0.0448, 0.0119, 0.4155], ["Ga", 0.2392, 0.2602, 0.41], ["Ga", 0.0557, 0.5341, 0.4218], ["Ga", 0.2514, 0.7517, 0.422], ["Ga", 0.5254, 0.024, 0.4014], ["Ga", 0.7431, 0.1787, 0.4291], ["Ga", 0.5446, 0.5298, 0.4071], ["Ga", 0.7241, 0.7444, 0.4157], ["P", 0.1241, 0.3887, 0.3712], ["As", 0.3703, 0.1321, 0.3699], ["P", 0.1391, 0.8719, 0.3743], ["As", 0.3762, 0.6266, 0.3755], ["P", 0.6406, 0.3641, 0.3794], ["As", 0.8841, 0.1173, 0.3773], ["P", 0.625, 0.8712, 0.3693], ["As", 0.8842, 0.6284, 0.3819], ["Ga", 0.0037, 0.2537, 0.3328], ["Ga", 0.246, 0.9992, 0.3305], ["Ga", 0.0048, 0.7509, 0.3344], ["Ga", 0.2508, 0.5042, 0.331], ["Ga", 0.5116, 0.2587, 0.3326], ["Ga", 0.7517, 0.0028, 0.3313], ["Ga", 0.4997, 0.7457, 0.3304], ["Ga", 0.7519, 0.5, 0.3357], ["P", 0.125, 0.125, 0.2904], ["As", 0.375, 0.375, 0.2904], ["P", 0.125, 0.625, 0.2904], ["As", 0.375, 0.875, 0.2904], ["P", 0.625, 0.125, 0.2904], ["As", 0.875, 0.375, 0.2904], ["P", 0.625, 0.625, 0.2904], ["As", 0.875, 0.875, 0.2904], ["Ga", 0.0044, 0.0, 0.2489], ["Ga", 0.2456, 0.25, 0.2489], ["Ga", 0.0044, 0.5, 0.2489], ["Ga", 0.2456, 0.75, 0.2489], ["Ga", 0.5044, 0.0, 0.2489], ["Ga", 0.7456, 0.25, 0.2489], ["Ga", 0.5044, 0.5, 0.2489], ["Ga", 0.7456, 0.75, 0.2489], ["P", 0.125, 0.375, 0.2075], ["As", 0.375, 0.125, 0.2075], ["P", 0.125, 0.875, 0.2075], ["As", 0.375, 0.625, 0.2075], ["P", 0.625, 0.375, 0.2075], ["As", 0.875, 0.125, 0.2075], ["P", 0.625, 0.875, 0.2075], ["As", 0.875, 0.625, 0.2075], ["Ga", 0.0044, 0.25, 0.166], ["Ga", 0.2456, 0.0, 0.166], ["Ga", 0.0044, 0.75, 0.166], ["Ga", 0.2456, 0.5, 0.166], ["Ga", 0.5044, 0.25, 0.166], ["Ga", 0.7456, 0.0, 0.166], ["Ga", 0.5044, 0.75, 0.166], ["Ga", 0.7456, 0.5, 0.166], ["P", 0.125, 0.125, 0.1245], ["As", 0.375, 0.375, 0.1245], ["P", 0.125, 0.625, 0.1245], ["As", 0.375, 0.875, 0.1245], ["P", 0.625, 0.125, 0.1245], ["As", 0.875, 0.375, 0.1245], ["P", 0.625, 0.625, 0.1245], ["As", 0.875, 0.875, 0.1245], ["Ga", 0.9996, 0.0035, 0.0823], ["Ga", 0.2543, 0.2446, 0.0838], ["Ga", 0.9982, 0.5065, 0.0835], ["Ga", 0.2386, 0.7522, 0.0813], ["Ga", 0.5017, 0.0061, 0.0831], ["Ga", 0.7503, 0.2492, 0.0809], ["Ga", 0.5018, 0.5016, 0.0808], ["Ga", 0.7381, 0.7521, 0.0823], ["P", 0.1267, 0.3731, 0.0452], ["As", 0.3785, 0.1265, 0.038], ["P", 0.1113, 0.8771, 0.0401], ["As", 0.3777, 0.6382, 0.0375], ["P", 0.6264, 0.3722, 0.0364], ["As", 0.8797, 0.128, 0.0372], ["P", 0.6168, 0.8824, 0.041], ["As", 0.869, 0.6307, 0.0385], ["Ga", 0.0495, 0.231, 0.0008], ["Ga", 0.2345, 0.0016, 0.9988], ["Ga", 0.9589, 0.7912, 0.996], ["Ga", 0.2513, 0.4907, 0.0076], ["Ga", 0.5361, 0.2185, 0.9942], ["Ga", 0.7481, 0.9905, 0.9971], ["Ga", 0.4616, 0.8273, 0.9953], ["Ga", 0.7397, 0.5079, 0.9966], ["Y", 0.9984, 0.466, 0.7545], ["Y", 0.2944, 0.285, 0.7474], ["N", 0.9203, 0.3719, 0.8075], ["Y", 0.4529, 0.8544, 0.6753], ["O", 0.1838, 0.2042, 0.6969], ["O", 0.7846, 0.922, 0.7563], ["Y", 0.7657, 0.6558, 0.5063], ["Y", 0.8227, 0.2798, 0.6582], ["O", 0.1305, 0.7417, 0.7202], ["O", 0.5063, 0.5699, 0.8941], ["O", 0.1882, 0.2256, 0.8003], ["O", 0.7255, 0.2237, 0.8972], ["N", 0.1469, 0.1642, 0.529], ["Y", 0.2515, 0.9307, 0.7459], ["Y", 0.4364, 0.4844, 0.8346], ["O", 0.8837, 0.7563, 0.6983], ["Y", 0.2318, 0.0165, 0.4929], ["Y", 0.2525, 0.9502, 0.908], ["N", 0.7589, 0.5257, 0.9421], ["O", 0.5244, 0.7285, 0.9565], ["O", 0.3378, 0.3436, 0.8678], ["Y", 0.8071, 0.5515, 0.8202], ["Y", 0.4752, 0.2334, 0.4747], ["O", 0.0354, 0.5262, 0.8785], ["N", 0.3284, 0.8885, 0.968], ["O", 0.4409, 0.6474, 0.797], ["N", 0.9011, 0.7854, 0.5291], ["O", 0.5723, 0.1202, 0.8338], ["O", 0.3428, 0.8533, 0.4552], ["O", 0.1767, 0.1072, 0.6158], ["O", 0.2242, 0.5247, 0.8146], ["N", 0.1495, 0.1245, 0.9679], ["Y", 0.3567, 0.65, 0.9323], ["N", 0.8497, 0.8935, 0.9644], ["Y", 0.9318, 0.8192, 0.9094], ["O", 0.0587, 0.9881, 0.7472], ["Y", 0.3464, 0.1552, 0.6613], ["O", 0.6757, 0.413, 0.6819], ["O", 0.1397, 0.5502, 0.6326], ["N", 0.8067, 0.7407, 0.8607], ["Y", 0.7487, 0.9159, 0.685], ["O", 0.3897, 0.7781, 0.7306], ["Y", 0.2206, 0.4717, 0.4921], ["O", 0.3964, 0.1079, 0.5141], ["Y", 0.6313, 0.3958, 0.9105], ["N", 0.3162, 0.3367, 0.6241], ["O", 0.3728, 0.0861, 0.764], ["Y", 0.9712, 0.4921, 0.5805], ["Y", 0.769, 0.5883, 0.6902], ["O", 0.8313, 0.174, 0.4764], ["Y", 0.5646, 0.059, 0.7622], ["N", 0.5992, 0.104, 0.4416], ["O", 0.3821, 0.1064, 0.9006], ["N", 0.689, 0.8874, 0.6191], ["Y", 0.131, 0.3755, 0.6626], ["O", 0.6308, 0.0909, 0.9722], ["Y", 0.7596, 0.2404, 0.8319], ["Y", 0.3711, 0.1674, 0.8339], ["Y", 0.563, 0.7268, 0.5975], ["Y", 0.2863, 0.2687, 0.9258], ["O", 0.1885, 0.4533, 0.7299], ["O", 0.0555, 0.9576, 0.8919], ["Y", 0.9682, 0.8012, 0.754], ["N", 0.9831, 0.3179, 0.6211], ["N", 0.6741, 0.2523, 0.6065], ["Y", 0.5512, 0.4908, 0.5392], ["Y", 0.5256, 0.7945, 0.4765], ["N", 0.1134, 0.2083, 0.8825], ["Y", 0.7323, 0.9126, 0.831], ["Y", 0.0127, 0.162, 0.5796], ["Y", 0.0184, 0.2399, 0.4835], ["O", 0.5687, 0.9947, 0.7002], ["N", 0.873, 0.0928, 0.6852], ["Y", 0.3117, 0.2144, 0.5664], ["O", 0.7666, 0.4933, 0.5431], ["Y", 0.8491, 0.9615, 0.4977], ["O", 0.6183, 0.7332, 0.6897], ["Y", 0.0947, 0.7386, 0.514], ["Y", 0.0829, 0.0708, 0.8333], ["Y", 0.1305, 0.6684, 0.8435], ["Y", 0.0685, 0.0423, 0.6736], ["Y", 0.8762, 0.8329, 0.5942], ["O", 0.6055, 0.3253, 0.5069], ["N", 0.6152, 0.6348, 0.4428], ["O", 0.984, 0.6367, 0.7899], ["N", 0.8763, 0.0659, 0.8242], ["Y", 0.6076, 0.3737, 0.7438], ["N", 0.7114, 0.5625, 0.7573], ["O", 0.3237, 0.3383, 0.4494], ["O", 0.0518, 0.4157, 0.4614], ["N", 0.0511, 0.8794, 0.6278], ["Y", 0.2959, 0.5211, 0.5926], ["O", 0.0164, 0.6961, 0.952], ["Y", 0.2662, 0.6329, 0.7557], ["O", 0.9496, 0.3165, 0.5394], ["O", 0.704, 0.2101, 0.7625], ["Y", 0.9855, 0.1411, 0.9237], ["N", 0.2821, 0.7529, 0.8824], ["O", 0.4474, 0.3537, 0.785], ["O", 0.7261, 0.8367, 0.4646], ["O", 0.6583, 0.4273, 0.8449], ["O", 0.4927, 0.2889, 0.9455], ["O", 0.3621, 0.4066, 0.5354], ["O", 0.2511, 0.4738, 0.9534], ["O", 0.0259, 0.9588, 0.4681], ["Y", 0.0477, 0.7028, 0.6605], ["O", 0.6038, 0.896, 0.8843], ["Y", 0.8788, 0.0973, 0.7548], ["Y", 0.5786, 0.7215, 0.7558], ["O", 0.2807, 0.9656, 0.6802], ["Y", 0.6253, 0.061, 0.5939], ["N", 0.1366, 0.5652, 0.5443], ["O", 0.2093, 0.8791, 0.5386], ["O", 0.9801, 0.3174, 0.9578], ["O", 0.276, 0.9903, 0.8389], ["N", 0.5064, 0.5345, 0.6011], ["Y", 0.5789, 0.0834, 0.906], ["Y", 0.9721, 0.5054, 0.9377], ["Y", 0.5298, 0.3718, 0.6388], ["O", 0.9301, 0.4546, 0.695], ["Y", 0.2397, 0.9179, 0.6019], ["O", 0.8216, 0.064, 0.5555], ["O", 0.1464, 0.1393, 0.4358], ["O", 0.4571, 0.283, 0.7013], ["N", 0.5802, 0.7001, 0.5305], ["N", 0.1573, 0.6418, 0.4516], ["Y", 0.7619, 0.2824, 0.5421], ["O", 0.2178, 0.7873, 0.7953], ["O", 0.4253, 0.0711, 0.6053], ["Y", 0.6496, 0.7092, 0.9088], ["Y", 0.3898, 0.8236, 0.8309], ["Y", 0.1091, 0.3674, 0.8421], ["O", 0.89, 0.6463, 0.6195], ["O", 0.3846, 0.7843, 0.6173], ["O", 0.5624, 0.8809, 0.7949]]}, "structure_after_r2scan": {"lattice_angstrom": [[11.115, 0.0, 0.0], [0.0, 11.115, 0.0], [0.0, 0.0, 33.487]], "sites_fractional": [["Ga", 0.0424, 0.0091, 0.4148], ["Ga", 0.2376, 0.2557, 0.4101], ["Ga", 0.0525, 0.5228, 0.4222], ["Ga", 0.2456, 0.7414, 0.4229], ["Ga", 0.5237, 0.0179, 0.4004], ["Ga", 0.7395, 0.1706, 0.4302], ["Ga", 0.5425, 0.5224, 0.4064], ["Ga", 0.7187, 0.7389, 0.4157], ["P", 0.1236, 0.3852, 0.3709], ["As", 0.3689, 0.1285, 0.3695], ["P", 0.1373, 0.8669, 0.3747], ["As", 0.3743, 0.623, 0.3755], ["P", 0.6407, 0.3603, 0.3783], ["As", 0.882, 0.1157, 0.3776], ["P", 0.6249, 0.8665, 0.3685], ["As", 0.8823, 0.6249, 0.3824], ["Ga", 0.0023, 0.252, 0.3329], ["Ga", 0.2432, 0.9959, 0.3308], ["Ga", 0.0029, 0.7485, 0.3347], ["Ga", 0.249, 0.5025, 0.3309], ["Ga", 0.5108, 0.2569, 0.3326], ["Ga", 0.7506, 0.0016, 0.3314], ["Ga", 0.4975, 0.7434, 0.3303], ["Ga", 0.7509, 0.4993, 0.3358], ["P", 0.125, 0.125, 0.2904], ["As", 0.375, 0.375, 0.2904], ["P", 0.125, 0.625, 0.2904], ["As", 0.375, 0.875, 0.2904], ["P", 0.625, 0.125, 0.2904], ["As", 0.875, 0.375, 0.2904], ["P", 0.625, 0.625, 0.2904], ["As", 0.875, 0.875, 0.2904], ["Ga", 0.0044, 0.0, 0.2489], ["Ga", 0.2456, 0.25, 0.2489], ["Ga", 0.0044, 0.5, 0.2489], ["Ga", 0.2456, 0.75, 0.2489], ["Ga", 0.5044, 0.0, 0.2489], ["Ga", 0.7456, 0.25, 0.2489], ["Ga", 0.5044, 0.5, 0.2489], ["Ga", 0.7456, 0.75, 0.2489], ["P", 0.125, 0.375, 0.2075], ["As", 0.375, 0.125, 0.2075], ["P", 0.125, 0.875, 0.2075], ["As", 0.375, 0.625, 0.2075], ["P", 0.625, 0.375, 0.2075], ["As", 0.875, 0.125, 0.2075], ["P", 0.625, 0.875, 0.2075], ["As", 0.875, 0.625, 0.2075], ["Ga", 0.0044, 0.25, 0.166], ["Ga", 0.2456, 0.0, 0.166], ["Ga", 0.0044, 0.75, 0.166], ["Ga", 0.2456, 0.5, 0.166], ["Ga", 0.5044, 0.25, 0.166], ["Ga", 0.7456, 0.0, 0.166], ["Ga", 0.5044, 0.75, 0.166], ["Ga", 0.7456, 0.5, 0.166], ["P", 0.125, 0.125, 0.1245], ["As", 0.375, 0.375, 0.1245], ["P", 0.125, 0.625, 0.1245], ["As", 0.375, 0.875, 0.1245], ["P", 0.625, 0.125, 0.1245], ["As", 0.875, 0.375, 0.1245], ["P", 0.625, 0.625, 0.1245], ["As", 0.875, 0.875, 0.1245], ["Ga", 0.0003, 0.0028, 0.0826], ["Ga", 0.2537, 0.2444, 0.0844], ["Ga", 0.9974, 0.5081, 0.0835], ["Ga", 0.2392, 0.7512, 0.0814], ["Ga", 0.5045, 0.0021, 0.0827], ["Ga", 0.7484, 0.2504, 0.0822], ["Ga", 0.5024, 0.5017, 0.0812], ["Ga", 0.7379, 0.7511, 0.0816], ["P", 0.1273, 0.375, 0.047], ["As", 0.3774, 0.1241, 0.0398], ["P", 0.1137, 0.8762, 0.0409], ["As", 0.3789, 0.637, 0.0378], ["P", 0.6233, 0.3697, 0.0382], ["As", 0.8793, 0.1324, 0.0403], ["P", 0.6157, 0.8765, 0.0397], ["As", 0.8715, 0.6317, 0.0377], ["Ga", 0.0461, 0.2362, 0.0033], ["Ga", 0.2361, 0.0022, 0.9998], ["Ga", 0.9617, 0.7987, 0.9954], ["Ga", 0.2559, 0.4847, 0.0081], ["Ga", 0.5318, 0.2146, 0.9962], ["Ga", 0.7498, 0.9968, 0.0006], ["Ga", 0.4566, 0.8132, 0.9932], ["Ga", 0.7373, 0.5025, 0.9985], ["Y", 0.0039, 0.4355, 0.7588], ["Y", 0.284, 0.2507, 0.7482], ["N", 0.9104, 0.3452, 0.8105], ["Y", 0.4427, 0.8244, 0.6769], ["O", 0.1751, 0.1756, 0.6972], ["O", 0.7689, 0.8954, 0.7578], ["Y", 0.7564, 0.6396, 0.5045], ["Y", 0.817, 0.2611, 0.6591], ["O", 0.1169, 0.7123, 0.7185], ["O", 0.5075, 0.5463, 0.8928], ["O", 0.1784, 0.2016, 0.8022], ["O", 0.7242, 0.2026, 0.8992], ["N", 0.1449, 0.1596, 0.5281], ["Y", 0.2337, 0.9084, 0.742], ["Y", 0.452, 0.4512, 0.8336], ["O", 0.8673, 0.7268, 0.6989], ["Y", 0.2222, 0.0032, 0.4934], ["Y", 0.2444, 0.9281, 0.9081], ["N", 0.7493, 0.5165, 0.9437], ["O", 0.5131, 0.7186, 0.9518], ["O", 0.3312, 0.3301, 0.8673], ["Y", 0.7913, 0.5211, 0.8186], ["Y", 0.4663, 0.2174, 0.4745], ["O", 0.0358, 0.5014, 0.8818], ["N", 0.3267, 0.8886, 0.969], ["O", 0.4094, 0.6114, 0.7973], ["N", 0.8937, 0.7693, 0.5268], ["O", 0.5688, 0.0835, 0.8378], ["O", 0.334, 0.8411, 0.457], ["O", 0.1741, 0.0837, 0.6141], ["O", 0.1664, 0.504, 0.8071], ["N", 0.1477, 0.1283, 0.9726], ["Y", 0.3549, 0.6223, 0.9273], ["N", 0.8644, 0.9171, 0.9691], ["Y", 0.8963, 0.8307, 0.9098], ["O", 0.0421, 0.9629, 0.7413], ["Y", 0.338, 0.1311, 0.6601], ["O", 0.6647, 0.3854, 0.6837], ["O", 0.1287, 0.5264, 0.6327], ["N", 0.8059, 0.7053, 0.8591], ["Y", 0.7352, 0.8851, 0.6856], ["O", 0.3725, 0.7586, 0.7338], ["Y", 0.2118, 0.4525, 0.4938], ["O", 0.3899, 0.088, 0.513], ["Y", 0.6305, 0.3723, 0.913], ["N", 0.3087, 0.3169, 0.6249], ["O", 0.3606, 0.0506, 0.7663], ["Y", 0.9704, 0.4719, 0.581], ["Y", 0.7525, 0.5568, 0.6991], ["O", 0.8212, 0.1646, 0.4782], ["Y", 0.5534, 0.0212, 0.7654], ["N", 0.5958, 0.0964, 0.441], ["O", 0.3818, 0.0879, 0.9021], ["N", 0.6807, 0.8622, 0.6199], ["Y", 0.1292, 0.3527, 0.6633], ["O", 0.6301, 0.092, 0.9753], ["Y", 0.7559, 0.2105, 0.8331], ["Y", 0.3661, 0.1441, 0.8357], ["Y", 0.5535, 0.7083, 0.5966], ["Y", 0.283, 0.2495, 0.9264], ["O", 0.1894, 0.4227, 0.7283], ["O", 0.0456, 0.9446, 0.8956], ["Y", 0.9595, 0.7765, 0.753], ["N", 0.9792, 0.2931, 0.6228], ["N", 0.6733, 0.2364, 0.6072], ["Y", 0.5432, 0.4743, 0.5391], ["Y", 0.5182, 0.7831, 0.4762], ["N", 0.1124, 0.1866, 0.886], ["Y", 0.7291, 0.8847, 0.8312], ["Y", 0.0097, 0.1469, 0.5784], ["Y", 0.0104, 0.2258, 0.4829], ["O", 0.5566, 0.9617, 0.7033], ["N", 0.8561, 0.0705, 0.6852], ["Y", 0.3101, 0.1958, 0.5662], ["O", 0.755, 0.4763, 0.5401], ["Y", 0.8426, 0.9477, 0.4974], ["O", 0.6038, 0.7049, 0.6944], ["Y", 0.0879, 0.7219, 0.5144], ["Y", 0.074, 0.0522, 0.8366], ["Y", 0.0912, 0.6477, 0.8426], ["Y", 0.0506, 0.0246, 0.6723], ["Y", 0.8675, 0.8133, 0.5927], ["O", 0.5924, 0.3042, 0.5093], ["N", 0.6131, 0.626, 0.4423], ["O", 0.9511, 0.6097, 0.7867], ["N", 0.8708, 0.0354, 0.8246], ["Y", 0.5909, 0.3318, 0.7434], ["N", 0.6735, 0.5258, 0.7615], ["O", 0.3221, 0.3327, 0.4493], ["O", 0.0438, 0.4017, 0.4606], ["N", 0.0369, 0.8578, 0.6289], ["Y", 0.29, 0.5013, 0.5936], ["O", 0.9928, 0.7009, 0.9494], ["Y", 0.2459, 0.6049, 0.7546], ["O", 0.9438, 0.3017, 0.5397], ["O", 0.6903, 0.1743, 0.7653], ["Y", 0.985, 0.1277, 0.9296], ["N", 0.2661, 0.7303, 0.8811], ["O", 0.4394, 0.3076, 0.7879], ["O", 0.7165, 0.8297, 0.4643], ["O", 0.6477, 0.3944, 0.847], ["O", 0.4859, 0.2823, 0.9477], ["O", 0.3534, 0.3905, 0.5364], ["O", 0.2529, 0.461, 0.9548], ["O", 0.0179, 0.9615, 0.4676], ["Y", 0.0288, 0.6762, 0.6596], ["O", 0.678, 0.8887, 0.8974], ["Y", 0.8652, 0.0688, 0.7544], ["Y", 0.555, 0.6916, 0.759], ["O", 0.2731, 0.9392, 0.6781], ["Y", 0.6274, 0.0439, 0.5958], ["N", 0.1314, 0.5513, 0.5452], ["O", 0.1921, 0.8692, 0.5397], ["O", 0.9716, 0.3152, 0.9601], ["O", 0.2639, 0.9699, 0.8417], ["N", 0.5003, 0.514, 0.6014], ["Y", 0.5847, 0.0611, 0.9082], ["Y", 0.9637, 0.5039, 0.9392], ["Y", 0.5246, 0.3493, 0.6383], ["O", 0.9178, 0.4299, 0.7006], ["Y", 0.2249, 0.8921, 0.6037], ["O", 0.8172, 0.0432, 0.5563], ["O", 0.1451, 0.134, 0.4351], ["O", 0.4457, 0.2536, 0.7022], ["N", 0.5704, 0.6844, 0.5297], ["N", 0.1528, 0.6296, 0.4522], ["Y", 0.7543, 0.2679, 0.5422], ["O", 0.1792, 0.7675, 0.794], ["O", 0.4313, 0.0632, 0.6056], ["Y", 0.6522, 0.6782, 0.9088], ["Y", 0.3523, 0.7962, 0.8262], ["Y", 0.1025, 0.3447, 0.8451], ["O", 0.8869, 0.6271, 0.6145], ["O", 0.3762, 0.7631, 0.6176], ["O", 0.5468, 0.844, 0.8019]]}, "definitions": "The barrier for holes is the channel's valence edge less the insulator's, and that for electrons is the insulator's conduction edge less the channel's. By our own rule, the glass's valence edge passes over one filled level for every 20 anions, which in oxides usually puts it 0.2 to 0.7 eV under the highest, and with nitrogen can put it further. Its conduction edge passes over up to as many empty levels that are spread over fewer than ten atoms.", "run_times": ["r²SCAN and HSE06 on the channel's crystal in our DFT code (8 atoms): 49 s on 16 vCPUs (AMD EPYC).", "melt, quench and vibrations of the glass with PET-MAD, 6 runs (99 atoms): 997 to 1,136 s each on 4 vCPUs (Intel Xeon).", "r²SCAN relaxation of the glass in our DFT code, 6 runs (99 atoms): 90 to 743 s each on 16 vCPUs (AMD EPYC).", "levels of the glass in our DFT code, once with HSE06 and twice with dielectric-dependent PBE0, 6 runs (99 atoms): 201 to 365 s each on 16 vCPUs (AMD EPYC).", "melt and quench of the insulator on the channel with PET-MAD, 10 runs (223 atoms): 643 to 2,545 s each on 16 vCPUs (AMD EPYC, Intel Xeon).", "r²SCAN relaxation of the stack in our DFT code, 10 runs (223 atoms): 251 to 680 s each on 16 vCPUs (AMD EPYC, Intel Xeon)."]}